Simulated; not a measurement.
{"fragment": "Hf(HN(CH3)2)(N(CH3)2)2Cp(NH)", "formula": "HfC11H25N4", "abbreviations": {"Cp": "cyclopentadienyl, C5H5"}, "face": "HfN(100)", "about": "Part of a network of reactions for the thermal atomic layer deposition of HfN on itself. The slab was cut from the crystal at rev-vdW-DF2's lattice (a = 4.529 Å), and is 6.9 Å thick, with its lowest 50% of atoms held and Hf and N outermost. In rev-vdW-DF2 it had the lowest surface energy of 6 endings with the film's own formula, of 6 low-index faces that aren't polar, each in its smallest cell. In rev-vdW-DF2's tests of this slab with Cl, CO and an adatom, a finer k-mesh than the energies' moved an energy of adsorption by up to 0.02 eV (1.1%), a wider cell (where the site was the same) by 0.01 eV (0.6%), and more held layers by 0.07 eV (3.0%), where the percentages are of those energies' mean size. Its low work function can bring the program's warning of density in the vacuum, but 7.5 Å more vacuum moved the energies of NH₃, NH₂ and Br by at most 0.001 eV (0.1% of their binding). Vibrations are taken on a rigid slab, so by the reduced mass the stretch of a bond to one of its N, other than H's, can be a quarter or more too low.", "method": "Plane-wave PAW DFT. rev-vdW-DF2 made the structures and vibrations, from starts that learned potentials proposed, and r²SCAN+rVV10, optB88-vdW and RPBE are single points on those structures. optB88-vdW is close kin to rev-vdW-DF2, so their agreement shows little, and RPBE has no dispersion, so it binds large fragments too weakly. A star marks what is adsorbed. Each fragment is alone in its cell on a clean face, where a film that grows is crowded and rough. Energies are electronic, with no zero-point energy unless they say so. The slab is Hf60N60, with its lowest 60 atoms held, in a cell of 1.54 nm² by 27.5 Å, with a dipole correction. Its k-mesh is 2×2 shifted for structures and 3×3 shifted for energies, which are extrapolated from a Gaussian smearing of 0.2 eV. Each energy had a search for lower electronic states. rev-vdW-DF2's also tested for a magnet, and the other methods have spin only where it found one. Free molecules and solids were relaxed in rev-vdW-DF2 too, in cells and meshes of their own, and each method has one cutoff for them and the slab. Atoms count as bonded within 1.22 times the sum of their covalent radii plus 0.1 Å, and hollows of different stacking aren't told apart. Wavenumbers are with the slab held still, so by the reduced mass the stretch of a bond to one of its atoms is too low, by up to about half where that atom is much the lighter.", "search": "The learned potential PET-MAD relaxed 112 starts, which were made by docking it at random sites. It then tried 96 changes to the lowest. Another learned potential relaxed 144 more starts. DFT relaxed 4 of the proposed structures.", "known_errors": ["Against 9 binding energies of H, O and small molecules on Ru, Rh and Ir, derived from measurements, the mean absolute error was 0.33 eV (29% of the mean size) in rev-vdW-DF2, 0.49 (43%) in r²SCAN+rVV10, 0.33 (29%) in optB88-vdW and 0.29 (25%) in RPBE. In rev-vdW-DF2, all of them were too strong. RPBE's error is mostly that of NH₃ and two alkanes, which it binds too weakly or not at all. In rev-vdW-DF2, 7 differences between them of over 0.2 eV (0.61 on average) were 25% off, and 100% had the right sign. So rev-vdW-DF2 missed our pass mark (0.2 eV and 25%, with differences under 50% off and 85% right in sign). Trends between faces are barely tested. No measured case had a halogen, a precursor or a large ligand, or was on Mo or a compound.", "In all 26 whole reactions that were checked against tabulated enthalpies (of metal halides, carbonyls and RuO₄), all four methods put the way from the gaseous precursor to the film too far uphill, by a mean 1.6 to 1.9 eV a molecule (47% to 57% of the mean size). Their spread doesn't show this error, and how it's shared among the steps is unknown.", "A random 75 early fragments were searched again, about three times as hard and from another seed. In rev-vdW-DF2 that found a state over 0.1 eV lower (3% of a mean formation energy) in 6 of them, by at most 0.8 eV. The larger ones among them had had about 50 to 65 starts on PET-MAD, where later ones have 112."], "first_starts_that_became_something_else_on_PET-MAD": {"Hf(N(CH3)2)2Cp(NH)* + HN(CH3)2*": 30, "Hf(HN(CH3)2)(N(CH3)2)Cp(NH)* + N(CH3)2*": 12, "Hf(HN(CH3)2)(N(CH3)2)2(NH)* + (Cp)*": 4}, "formation_energy_eV": {"reaction": "Hf(solid) + 11 CH4(g) + 4 NH3(g) → Hf(HN(CH3)2)(N(CH3)2)2Cp(NH)* + 15.5 H2(g)", "rev-vdW-DF2": 5.0, "r²SCAN+rVV10": 5.44, "optB88-vdW": 4.25, "RPBE": 10.61, "range": "6.36 eV, 101% of their mean size (1.19 eV without RPBE)", "signs": "agree"}, "in_rev-vdW-DF2": {"bonded": "Hf to 4 Hf and 1 N; N to 1 Hf (×3); C to 1 Hf", "bonds_to_the_slab_Å": {"Hf1–N(s)": [2.19], "Hf1–Hf(s)": [3.13, 3.24, 3.28, 3.38], "N16–Hf(s)": [2.33], "N25–Hf(s)": [2.35], "C38–Hf(s)": [2.66], "N40–Hf(s)": [2.1]}, "own_bonds_Å": {"Hf1–N6": 2.61, "C2–N6": 1.48, "N6–C8": 1.48, "Hf1–N16": 2.31, "C12–N16": 1.47, "N16–C17": 1.47, "Hf1–N25": 2.34, "C21–N25": 1.47, "N25–C26": 1.47, "Hf1–C30": 2.64, "C30–C32": 1.42, "C32–C34": 1.41, "C34–C36": 1.4, "C30–C38": 1.44, "C36–C38": 1.43, "Hf1–N40": 2.0}, "bader_charge_e": -1.13, "bader_charges_e": {"Hf1": 2.12, "C2": 0.31, "N6": -0.99, "C8": 0.31, "C12": 0.3, "N16": -1.21, "C17": 0.29, "C21": 0.3, "N25": -1.2, "C26": 0.3, "C30": -0.23, "C32": -0.07, "C34": -0.05, "C36": -0.1, "C38": -0.26, "N40": -1.41}, "work_function_eV": {"clean": 2.87, "with_it": 2.35}, "d_band_centre_of_the_bonded_atoms_when_clean_eV": 1.44, "largest_move_of_a_slab_atom_Å": 0.21, "wavenumbers_cm-1": "59 62 73 89 96 98 110 121 127 132 141 146 160 178 181 197 204 206 216 221 241 248 249 252 260 261 272 301 316 333 346 364 394 406 450 473 477 484 518 589 596 608 654 660 716 722 750 819 847 859 873 897 909 958 973 995 1003 1018 1027 1044 1047 1064 1065 1069 1087 1097 1098 1112 1113 1115 1179 1194 1199 1213 1231 1326 1349 1358 1361 1389 1390 1392 1398 1409 1412 1414 1418 1422 1426 1427 1439 1440 1448 1452 1455 1459 1464 1471 2738 2757 2773 2802 2843 2852 2862 2866 2907 2912 2951 2995 3000 3021 3024 3027 3037 3046 3069 3076 3083 3114 3121 3337 3439", "structure_Å": "Hf1 0.00 0.00 2.32; C2 0.74 -0.29 5.83; H3 0.61 0.08 6.87; H4 1.82 -0.35 5.63; H5 0.31 -1.29 5.77; N6 0.12 0.62 4.85; H7 -0.90 0.59 4.99; C8 0.57 2.00 5.16; H9 1.66 2.05 5.02; H10 0.34 2.27 6.20; H11 0.09 2.72 4.48; C12 -1.98 2.56 2.81; H13 -1.06 3.07 2.50; H14 -2.86 3.12 2.42; H15 -2.07 2.60 3.91; N16 -1.99 1.17 2.32; C17 -3.23 0.56 2.82; H18 -4.12 1.13 2.45; H19 -3.32 -0.48 2.50; H20 -3.29 0.59 3.92; C21 3.15 -0.58 2.87; H22 3.19 -0.58 3.98; H23 4.09 -1.09 2.54; H24 3.17 0.46 2.53; N25 1.96 -1.27 2.36; C26 2.04 -2.65 2.88; H27 1.19 -3.26 2.54; H28 2.98 -3.14 2.55; H29 2.06 -2.67 3.99; C30 -1.04 -1.98 3.71; H31 0.01 -1.96 3.99; C32 -2.13 -1.84 4.61; H33 -2.10 -1.35 5.58; C34 -3.26 -2.44 4.04; H35 -4.26 -2.46 4.47; C36 -2.90 -2.99 2.80; H37 -3.52 -3.66 2.20; C38 -1.52 -2.70 2.56; H39 -0.86 -3.38 1.99; N40 1.06 1.68 2.16; H41 1.50 2.31 2.83; Hf(s) 1.16 1.85 0.07; Hf(s) 1.93 -1.31 0.01; Hf(s) -1.99 1.05 -0.01; Hf(s) -1.23 -2.11 -0.02; N(s) -0.03 -0.12 0.14"}, "doubts": ["Some of these results are doubtful; see the notes after them."], "notes_on_the_results": {"doubts": ["In DFT 2 of its 4 starts didn't stay whole, and the lowest of those became Hf(N(CH3)2)2Cp(NH)* + HN(CH3)2*, so this minimum may be a high and short-lived one, whose energy is no guide to how strongly the face binds it."]}, "run_times": ["a search for a fragment's poses with the learned potential PET-MAD (161 atoms): 3,429 s on 16 vCPUs (Intel Xeon).", "relaxations with a learned potential, and not DFT (161 atoms): 55 s on one shared H100.", "rev-vdW-DF2 relaxation of a slab, 5 runs (120 to 161 atoms): 125 to 2,866 s each on 16 vCPUs (AMD EPYC, Intel Xeon).", "a run of the DFT code that needed more memory, 2 runs (120 to 161 atoms): 236 to 345 s each on 16 vCPUs (AMD EPYC).", "rev-vdW-DF2 single point on a slab, with a search for lower electronic states, 2 runs (120 to 161 atoms): 1,049 to 1,102 s each on 32 vCPUs (Intel Xeon).", "r²SCAN+rVV10 single point on a slab, with a search for lower electronic states, 2 runs (120 to 161 atoms): 833 to 994 s each on 16 vCPUs (Intel Xeon).", "optB88-vdW single point on a slab, with a search for lower electronic states, 2 runs (120 to 161 atoms): 323 to 406 s each on 16 vCPUs (Intel Xeon).", "RPBE single point on a slab, with a search for lower electronic states, 2 runs (120 to 161 atoms): 226 to 473 s each on 16 vCPUs (Intel Xeon).", "rev-vdW-DF2 single point on a slab, with a search for lower electronic states (120 atoms): 122 s on 16 vCPUs (AMD EPYC).", "rev-vdW-DF2 force constants of an adsorbate by finite differences in the DFT code, 7 runs (161 atoms): 2,129 to 4,733 s each on 16 vCPUs (AMD EPYC, Intel Xeon)."]}